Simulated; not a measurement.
{"material": "amorphous Si₆₅Al₃₀Y₅ oxynitride with 55% N", "nominal_atomic_percent": {"Al": 12.34, "N": 32.38, "O": 26.49, "Si": 26.73, "Y": 2.06}, "how_its_cells_were_made": "The learned potential PET-MAD-S 1.6 cooled 6 melts of about 100 atoms (starting temperature 3700 to 4200 K) at 82 to 93 K/ps, with its pressure corrected to DFT's, to 45% of their starting temperature, and then to 300 K in a few ps. VASP, in r²SCAN+rVV10 without spin, then relaxed each glass's atoms and volume at 0 K. Springs kept the hot anions from pairing. So fast a quench leaves more disorder than a real glass has, and the composition may really crystallise or unmix.", "cell": "Number 5 of 6. One cell's values scatter about the glass's.", "atoms_in_the_cell": {"Al": 13, "N": 33, "O": 27, "Si": 27, "Y": 2}, "structure": {"method": "A learned potential's quench, last relaxed in r²SCAN+rVV10 by our DFT code.", "cubic_cell_side_angstrom": 10.576, "positions_angstrom": {"Al": [[9.09, 4.01, 1.24], [0.06, 5.22, 6.42], [7.55, 6.32, 8.72], [1.08, 8.88, 2.45], [9.33, 9.23, 5.45], [5.55, 0.79, 2.88], [10.21, 6.05, 2.4], [4.44, 8.64, 6.88], [3.03, 2.06, 7.48], [8.7, 1.09, 1.73], [6.99, 6.96, 3.26], [2.08, 6.9, 7.82], [7.57, 1.55, 4.33]], "N": [[0.48, 9.52, 4.64], [6.82, 6.49, 7.02], [6.67, 9.94, 3.11], [8.77, 7.56, 9.55], [7.62, 7.58, 1.64], [8.51, 4.79, 8.7], [7.81, 3.23, 0.14], [0.56, 5.69, 8.27], [0.68, 1.76, 4.85], [7.76, 8.02, 4.7], [5.34, 9.67, 5.68], [4.66, 1.35, 7.27], [5.56, 1.66, 4.51], [0.32, 3.68, 9.82], [7.36, 1.88, 8.11], [9.7, 5.71, 0.56], [9.12, 5.63, 5.47], [2.28, 7.82, 1.59], [0.27, 3.5, 6.93], [9.76, 0.83, 7.19], [7.89, 0.04, 5.59], [1.52, 1.15, 7.63], [9.02, 4.77, 2.86], [5.83, 9.28, 0.39], [7.1, 1.9, 2.34], [9.3, 7.99, 6.83], [3.03, 0.45, 5.21], [2.9, 2.52, 3.2], [5.77, 3.6, 8.94], [2.8, 3.75, 8.25], [3.87, 6.07, 7.78], [1.33, 0.19, 2.47], [4.17, 0.64, 1.71]], "O": [[6.78, 5.33, 4.03], [0.06, 9.38, 8.68], [2.9, 8.48, 4.14], [3.58, 5.97, 3.42], [4.63, 7.2, 5.62], [1.92, 7.7, 9.34], [2.59, 8.66, 6.69], [2.05, 2.05, 0.62], [5.16, 1.13, 9.86], [2.77, 5.14, 0.99], [4.69, 4.66, 5.93], [8.12, 3.09, 4.89], [1.92, 5.65, 6.19], [5.31, 3.88, 1.49], [5.13, 8.6, 8.44], [2.89, 3.06, 5.84], [3.23, 9.74, 10.31], [5.39, 7.66, 3.18], [9.27, 0.73, 3.39], [0.0, 0.96, 9.95], [8.35, 10.16, 0.98], [10.17, 7.87, 1.85], [6.23, 6.53, 9.81], [1.15, 5.91, 3.09], [4.13, 7.26, 10.51], [7.99, 9.83, 8.28], [9.99, 2.39, 1.39]], "Si": [[5.67, 1.94, 8.49], [0.29, 0.38, 8.46], [8.98, 7.35, 0.65], [7.49, 3.45, 9.01], [9.18, 8.7, 8.38], [4.74, 0.7, 5.68], [2.63, 1.33, 2.0], [8.18, 6.95, 6.03], [2.37, 1.99, 4.67], [9.98, 5.2, 9.5], [8.1, 0.57, 7.31], [6.57, 2.97, 1.19], [1.11, 3.96, 8.34], [2.44, 6.17, 2.14], [0.53, 2.27, 0.15], [4.12, 7.39, 4.05], [2.77, 8.17, 0.01], [0.27, 0.51, 3.78], [3.18, 4.68, 6.77], [7.11, 9.24, 1.57], [6.76, 9.47, 4.76], [4.6, 10.5, 0.23], [0.32, 1.89, 6.53], [5.47, 7.98, 9.9], [8.29, 4.6, 4.36], [2.2, 9.49, 5.27], [5.23, 6.05, 6.71]], "Y": [[4.26, 4.99, 9.97], [4.7, 3.84, 3.73]]}}, "density": {"method": "The volume that VASP's r²SCAN+rVV10 gave after the learned potential's quench.", "known_error": "It was 4% from the measured density (root mean square) in 45 oxide glasses and dense films.", "g_per_cm3": 3.06}, "thermal_conductivity": {"method": "Calculated by the harmonic theory of Allen and Feldman, in r²SCAN+rVV10 without spin, by our plane-wave PAW DFT code. That relaxed the cell's atoms again at its volume, to 0.003 eV/Å, and found its force constants by perturbation theory, at 500 eV and Γ. They were interpolated to 4×4×4 wavevectors, with the long-ranged forces of the Born charges. A mode's diffusivity sums its couplings to the others by the heat flux, and we gave that sum's delta function a Gaussian's standard deviation of 1.6 meV, which is four spacings of the lower half of the modes. The modes have Bose–Einstein statistics, and the structure is frozen at every temperature. Anharmonicity, the long free paths of sound waves, any electrons' heat and a film's interfaces are left out.", "known_error": "It usually reads low, and it failed its check on films. For about 55 bulk oxide glasses at room temperature, it gave a median 0.8 of the measured value, and 0.65 to 1.1 for eight in ten. About a quarter of those were measured as diffusivities, which we multiplied by our own heat capacities. For 19 oxide and nitride films the median was 0.8 too, but that range was 0.5 to 1.6, and it predicted the changes between one laboratory's films no better than assuming none. In–Zn and In–Ga–Zn oxides read 0.45 to 0.75, and no oxide of Hf or Zr could be checked. Other temperatures are nearly unchecked, and the cold values can be much lower still, as Si₃N₄'s was at 100 K.", "at_300_k_w_per_m_k": 1.15, "along_x_y_and_z_at_300_k_w_per_m_k": [1.18, 1.13, 1.13], "by_temperature_w_per_m_k": {"100 K": 0.455, "150 K": 0.709, "200 K": 0.9, "250 K": 1.04, "300 K": 1.15, "400 K": 1.29, "500 K": 1.38, "600 K": 1.44}}, "dielectric_response": {"method": "Perturbation theory in r²SCAN+rVV10 by our DFT code, on a shifted 2×2×2 mesh, with the ions' part from the harmonic modes at Γ. One soft mode can dominate that part in a cell.", "known_error": "These weren't themselves checked against measurements. In 356 oxide cells both constants were a median 2% above those of a method in VASP, whose static constant erred by about 25% against measured oxides. That one was 1.6 to 1.8 times too high for five of nine films with much La or Zr, and only 0.4 to 0.6 of the four highest measured constants, those of Nb₂O₅, SrTa₂O₆, LaLuO₃ and a bismuth borate.", "electronic_dielectric_constant": 3.47, "static_dielectric_constant": 8.9, "mean_born_charges_e": {"Al": 2.78, "N": -2.34, "O": -1.95, "Si": 3.19, "Y": 3.83}}, "run_times": ["r²SCAN+rVV10 relaxation, perturbation theory with a field and Allen–Feldman sums in our DFT code (102 atoms): 393 s on 16 vCPUs (AMD EPYC)."]}